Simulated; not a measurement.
{"title": "Hydrogen abstraction by a radical, on θ-TaN(0001), with a full layer of NH in the places of the next N: first Ta(NtBu)(NEt₂)₃ binds at N–H and loses NEt₂ as HNEt₂; and in this step the radical N takes a hydrogen from the grafted group's NEt₂", "sort": "hydrogen abstraction by a radical", "process": "Steps of this sort occur in a plasma's half-cycle of atomic layer deposition. These molecules and this surface are one of many combinations that were calculated for comparison, and need not be a working process.", "equation": "N–Ta(NtBu)(NEt₂)₂* + N → N–Ta(NtBu)(NEt₂)(NEtCHMe)* + NH", "notation": "A star marks what is bound to the surface. The atoms before a grafted atom count the surface's hydrogens that its ligands have taken, and it may be bonded to more. NtBu is tert-butylimido and NEt₂ is diethylamido.", "surface": "θ-TaN(0001), with a full layer of NH in the places of the next N, carrying the product of N–H* + Ta(NtBu)(NEt₂)₃ → N–Ta(NtBu)(NEt₂)₂* + HNEt₂. Its Ta atom is bonded to one N of the face's own", "molecules": ["Ta(NtBu)(NEt₂)₃, (tert-butylimido)tris(diethylamido)tantalum (TBTDET)", "N, nitrogen atom"], "series": [{"series": "on θ-TaN(0001), with a full layer of NH in the places of the next N: first Ta(NtBu)(NEt₂)₃ binds at N–H and loses NEt₂ as HNEt₂; and in this step the radical R takes a hydrogen from the grafted group's NEt₂", "what_changes": "the radical R", "here": "N"}], "method": {"slab": "The slab was cut from the bulk crystal, with 7 atomic layers, and Ta outermost on both sides. The lowest 3 are held at the bulk's places. The cell has r²SCAN+rVV10's own lattice constants. θ-TaN has the structure of WC, and isn't the usual hexagonal phase, ε. Barrier films are mostly cubic or amorphous. The full, ordered layer is an idealised ending. For this record DFT relaxed all but the 36 held atoms of the slab's 152 (Ta₄₉C₁₂H₄₀N₅₁), in a periodic cell of 10.15 by 10.15 Å at 120° (0.89 nm²) that is 30 Å high.", "dft": "Plane-wave PAW DFT in our DFT code, with a cutoff of 510 eV (around which the plane waves fade out), a 3×3 mesh of k-points shifted from Γ by 0.5 and 0.5 of a step, Gaussian smearing of 0.2 eV and a dipole correction. Each gas is one molecule in a box, at the same cutoff. Structures were converged on r²SCAN+rVV10's own forces, to 0.03 eV/Å unless a doubt says otherwise, by our optimiser, in which a learned potential only chooses the next point. Each energy is then a single point with a search for lower electronic states, magnetic ones included. The values in rev-vdW-DF2 and RPBE are such single points on r²SCAN+rVV10's structures, and not those methods' own minima or saddles. RPBE has no dispersion term, so can put a state that dispersion binds, as it does a large adsorbed molecule, far too high.", "search": "The radical was set down by rule at the 2 most open sites, and the path was sought in DFT from there. A wider search, with a learned potential, gave no path that DFT followed without other bonds changing. Another path, or another reaction altogether, may exist.", "zero_point_terms": "They are harmonic, from the vibrations of 9 atoms at and around the reacting bonds, with all the others held. Each is for r²SCAN+rVV10's own states, and needn't suit a method whose value is between others.", "warnings": "The optimiser's points go through the program's interface for dynamics, which can warn of a trajectory's energy whenever the search jumps to an unrelated structure. A real change of electronic state at a given structure shows against its single point, and is then listed as a doubt."}, "known_errors": ["This sort of step hasn't been checked against measurements. Where 17 of our saddles' energies from the gas were set against experiments, mostly for small molecules on silicon and metals, r²SCAN+rVV10 was off by 0.38 eV on average (70% of their mean size), and too low in 16. On the same structures the error was 0.30 eV (55%) in rev-vdW-DF2, 0.28 eV (51%) in RPBE.", "On our structures, mostly of non-metals, VASP's single points repeated 133 of r²SCAN+rVV10's barriers to 0.008 eV on average (1% of their mean size), and 159 reaction energies to 0.012 eV (1%). A finer k-mesh moved such values by under 0.01 eV on average (under 1%), and by 0.17 eV at most.", "Energies are electronic ones, extrapolated to no smearing, with no zero-point, thermal or entropy terms and no spin–orbit coupling. They hold for this slab and coverage, and the slab's size wasn't varied for this case."], "doubts": ["Some of these results are doubtful; see the notes after them."], "reacting_bonds": {"where_the_product's_search_began": "from a CH₂ bonded to one C and one N", "bonds_to_form": ["N153–H133"], "bonds_to_break": ["C126–H133"]}, "outcome": "No path for this step was found, so the barrier is unknown. One search ended thus: “What was to leave only moved into another bond.” The surface after the step is the product that the potential put first, relaxed by DFT. The lowest product found is another.", "values": [{"quantity": "barrier", "definition": "No path was found.", "eV": null}, {"quantity": "reaction energy", "definition": "The energy of the products apart less that of the reactants apart. It's negative where the step releases energy.", "eV": {"r²SCAN+rVV10": 0.18, "rev-vdW-DF2": 0.08, "RPBE": -0.06}, "agreement": "The slab's 2 methods with dispersion agree on the sign, and span 0.10 eV, or 56% of r²SCAN+rVV10's value. RPBE, without dispersion, has the opposite sign to r²SCAN+rVV10.", "zero_point_term_to_add_eV": {"r²SCAN+rVV10": -0.17}}, {"quantity": "reaction energy to the lowest product found", "definition": "The same equation's energy, to the lowest product of a separate search over sites and conformers, which was built by rule and relaxed by DFT. No path to that product was calculated. Its route or site, before it relaxed: from a CH₂ bonded to one C and one N. In it C126 is bonded to H134, N125 and C127.", "eV": null, "withheld_because": ["That product isn't the equation's radical. It has relaxed to an imine, with its electron in the metal, and its Ta bonded to two more of the face's NH."]}], "notes": ["In rev-vdW-DF2 the atoms' moments differ much from r²SCAN+rVV10's in the surface before the step and the surface after the step.", "In RPBE the atoms' moments differ much from r²SCAN+rVV10's in the surface before the step and the surface after the step."], "states": {"about": "All of these are r²SCAN+rVV10's, unless a key names another method. An atom's number is its place in the cell, and a bonded neighbour is any atom within about 1.3 times the sum of the covalent radii, which at a saddle can be a mere contact. Stiff vibrations are the harmonic ones above 1300 cm⁻¹, of the atoms around the reacting bonds alone. Atoms' moments are Hirshfeld's. Where a molecule has no bound empty level, its LUMO is a state of its box. The dipole is the whole cell's, and is positive where its positive end is on top.", "in_order": [{"state": "the surface before the step", "is": "a minimum", "lengths_Å": {"C126–H133": 1.1}, "bonded_neighbours_Å": {"C126": "H133 1.10, H134 1.10, N125 1.46, C127 1.53", "H133": "C126 1.10"}, "bader_charges_e": {"C126": 0.39, "H133": -0.04}, "moments_muB": {"cell": 0.07, "C126": 0.0, "H133": 0.0}, "work_function_eV": 2.97, "dipole_e_Å": 1.12}, {"state": "the arriving gas", "is": "an atom of N", "bonded_neighbours_Å": {"N153": "none"}, "bader_charges_e": {"N153": 0.0}, "moments_muB": {"molecule": 3.0, "N153": 3.0}}, {"state": "the surface after the step", "is": "a minimum", "stiff_vibrations_per_cm": [1385, 1409, 1465, 1480, 2974, 3019, 3045, 3100], "bonded_neighbours_Å": {"C126": "H134 1.09, N125 1.38, C127 1.49, Ta108 2.48"}, "bader_charges_e": {"C126": 0.27}, "moments_muB": {"cell": -0.55, "C126": -0.35}, "work_function_eV": 2.97, "cell's_moment_by_method_muB": {"r²SCAN+rVV10": 0.6, "rev-vdW-DF2": 0.8, "RPBE": 0.8}, "dipole_e_Å": 1.12, "other_bonds_since_the_reactants": "Ta108–C126 formed"}, {"state": "the leaving gas", "is": "a molecule of NH", "lengths_Å": {"N153–H133": 1.04}, "stiff_vibrations_per_cm": [3260], "bonded_neighbours_Å": {"H133": "N153 1.04", "N153": "H133 1.04"}, "bader_charges_e": {"H133": 0.32, "N153": -0.32}, "moments_muB": {"molecule": 2.0, "N153": 1.89, "H133": 0.11}, "homo_lumo_gap_eV": {"r²SCAN+rVV10": 5.11}}]}, "structures": {"about": "Positions in Å of the reacting groups and the atoms that hold them, with the vacuum along +z. The slab is periodic in its plane, so two bonded atoms may be printed a cell apart. The minima and saddles are r²SCAN+rVV10's.", "the surface before the step": "Ta108 -1.68 5.94 17.97; N125 -3.45 6.25 18.91; C126 -4.50 5.24 19.03; C127 -4.99 4.97 20.44; H133 -4.11 4.29 18.64; H134 -5.36 5.49 18.39", "the surface after the step": "Ta108 -1.65 5.87 17.94; N125 -0.87 4.09 18.62; C126 0.23 4.76 19.11; C127 0.75 4.63 20.51; H134 0.94 5.13 18.37"}, "notes_on_the_results": {"doubts": ["The program warned of the electronic state or energy of the lowest product (unconfirmed state).", "The single point of the surface before the step has a force of 0.08 eV/Å, where the run that made its structure had 0.01.", "The program warned of the electronic state or energy of the surface before the step (changed order, unconfirmed state)."]}, "run_times": ["search for the lowest product with the learned potential PET-MAD and D3(BJ), 2 runs (153 to 168 atoms): 525 to 1,272 s each on 16 vCPUs (AMD EPYC).", "first guesses at the step's saddles with the learned potential PET-MAD and D3(BJ) (168 atoms): 547 s on 16 vCPUs (Intel Xeon).", "relaxations with a learned potential, and not DFT (152 atoms): 71 s on one shared H100.", "checks of the proposed structures with the learned potential PET-MAD and D3(BJ) (168 atoms): 108 s on 8 vCPUs (AMD EPYC).", "r²SCAN+rVV10 relaxation in our DFT code, with the learned potential PET-MAD choosing the steps (108 atoms): 159 s on 16 vCPUs (AMD EPYC).", "r²SCAN+rVV10 single point in our DFT code, with a search for lower electronic states (108 atoms): 7,406 s on 16 vCPUs (AMD EPYC).", "r²SCAN+rVV10 relaxation of a molecule in our DFT code, with the learned potential PET-MAD choosing the steps (60 atoms): 490 s on 16 vCPUs (AMD EPYC).", "r²SCAN+rVV10 single point of a molecule in our DFT code, with a search for lower electronic states (60 atoms): 112 s on 16 vCPUs (AMD EPYC).", "r²SCAN+rVV10 relaxation in our DFT code, with the learned potential PET-MAD choosing the steps, 14 runs (151 to 152 atoms): 2,915 to 14,634 s each on 32 vCPUs (AMD EPYC, Intel Xeon).", "r²SCAN+rVV10 single point in our DFT code, with a search for lower electronic states, 14 runs (151 to 152 atoms): 2,622 to 10,058 s each on 32 vCPUs (AMD EPYC, AMD EPYC 9755, Intel Xeon).", "r²SCAN+rVV10 relaxation of a molecule in our DFT code, with the learned potential PET-MAD choosing the steps, 2 runs (1 to 2 atoms): 21 to 46 s each on 8 vCPUs (AMD EPYC, Intel Xeon).", "r²SCAN+rVV10 single point of a molecule in our DFT code, with a search for lower electronic states, 2 runs (1 to 2 atoms): 23 to 37 s each on 8 vCPUs (AMD EPYC, Intel Xeon).", "r²SCAN+rVV10 search for saddles and their ends in our DFT code, with the learned potential PET-MAD choosing the steps (153 atoms): 28,440 s on 32 vCPUs (AMD EPYC).", "rev-vdW-DF2 single point in our DFT code, with a search for lower electronic states, 6 runs (151 to 152 atoms): 327 to 1,034 s each on 32 vCPUs (AMD EPYC, Intel Xeon).", "RPBE single point in our DFT code, with a search for lower electronic states, 6 runs (151 to 152 atoms): 420 to 1,299 s each on 32 vCPUs (AMD EPYC, Intel Xeon).", "rev-vdW-DF2 single point of a molecule in our DFT code, with a search for lower electronic states, 2 runs (1 to 2 atoms): 19 to 29 s each on 8 vCPUs (AMD EPYC, AMD EPYC 9755).", "RPBE single point of a molecule in our DFT code, with a search for lower electronic states, 2 runs (1 to 2 atoms): 10 s each on 8 vCPUs (AMD EPYC).", "r²SCAN+rVV10 force constants by finite differences in our DFT code, 4 runs (151 to 152 atoms): 3,697 to 19,045 s each on 32 vCPUs (AMD EPYC, Intel Xeon).", "r²SCAN+rVV10 force constants by finite differences in our DFT code, 2 runs (1 to 2 atoms): 25 to 54 s each on 8 vCPUs (AMD EPYC).", "search for the step's paths with the learned potential PET-MAD and D3(BJ) (153 atoms): 2,718 s on 16 vCPUs (Intel Xeon)."]}